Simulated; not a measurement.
{"formula": "YSc4Hf", "space_group": "Amm2", "property": "orbital make-up of the electronic states", "method": {"name": "r²SCAN, with Löwdin's projections of the states", "program": "our DFT code", "known_error": "In our tests on 61 crystals, our DFT code and VASP agreed within 0.05 eV on a centre and 1 point on a share nine times in ten, but another choice of orbitals often changes a share by 10 to 60% of itself, and typically moves a centre by 0.1 eV, or by 0.3 for an early metal's d and 0.7 for a metal's p."}, "notes": ["Our DFT code projects the states on free atoms' orbitals, made orthogonal by Löwdin's method, and our own script averages over energy, so counts and shares are approximate.", "A shell's centre is the mean energy of the middle 80% of its filled states, over all its element's atoms, and its marks are the means around their 10% and 90% points. Its count includes its share of the bonds, so a formally empty shell has one too.", "Energies are from the Fermi level, and states are counted down to −17 eV. A shell may have gaps between its marks, so its centre is a mean and needn't be a level. Weight in a distant band can pull a mark far out, and the centre too.", "Densities of states are of both spins, and are converged to about 5%, except beside narrow peaks and in dips. Those at the Fermi level are averaged over about 0.1 eV, so beside a steep edge they take in its tail.", "The rest of the states lies in shells that aren't named, such as most elements' outer s, or in no orbital, as between the atoms. Most metals' empty p shells aren't projected on, so their neighbours' counts and shares take in part of that weight.", "The d shells of Y and Sc are wide enough to take in part of the neighbours' states, so their weight in the filled states and at the Fermi level can be too high.", "These states are calculated without spin–orbit coupling, which would split Hf 5d."], "caution": "The crystal's structure or ground state is in some doubt; see the notes after the results.", "values": {"filled_shells": {"Y 4d": {"electrons_per_atom": 2.4, "centre_eV": -1.03, "lower_mark_eV": -2.2, "upper_mark_eV": -0.2}, "Sc 3d": {"electrons_per_atom": 1.8, "centre_eV": -0.88, "lower_mark_eV": -2.1, "upper_mark_eV": -0.2}, "Hf 5d": {"electrons_per_atom": 3.2, "centre_eV": -0.99, "lower_mark_eV": -2.2, "upper_mark_eV": -0.2}}, "states_at_the_fermi_level_per_eV_per_atom": 1.2, "mean_states_per_eV_per_atom_in_ranges_from_the_fermi_level": {"−1.5 to 0 eV": 1.25, "−0.3 to 0 eV": 1.4, "0 to 0.3 eV": 1.14, "0 to 1.5 eV": 1.41}, "shares_at_the_fermi_level_percent": {"Sc 3d": 57, "Hf 5d": 17, "Y 4d": 12, "the rest": 14}, "states_at_the_fermi_level_per_eV_per_atom_of_its_element": {"Y 4d": 0.89, "Sc 3d": 1.03, "Hf 5d": 1.21}}, "structure": {"cell": {"a": 5.267, "b": 3.321, "c": 17.529}, "sites": [["Y", "2a", 0, 0, 0], ["Sc", "2a", 0, 0, 0.3271], ["Sc", "2a", 0, 0, 0.671], ["Sc", "2b", 0.5, 0, 0.5653], ["Sc", "2b", 0.5, 0, 0.8828], ["Hf", "2b", 0.5, 0, 0.2224]], "relaxed_in": "r²SCAN", "starting_structure": "a calculated one from the Alexandria database"}, "ground_state": {"method": "r²SCAN", "program": "our DFT code", "energy_above_hull_meV_per_atom": 64, "magnetic_order": "ferromagnetic", "kind_of_order_is_decided_in_this_method": false}, "notes_on_the_results": {"notes": ["Within 1.5 eV of the Fermi level the density of states, per eV and atom and averaged over about 0.1 eV, is highest (2.21) at the upper end of that range. Within 1.5 eV of the Fermi level it is lowest (0.81) at the lower end of that range.", "The remaining notes are on the crystal's structure and ground state.", "The magnetic order is undecided, since the lowest states are too close to rank with confidence. DFT often gives a metal weak moments that the real one lacks, so this one's may not be real."]}, "run_times": {"this_property": ["Our DFT code, r²SCAN single point with density of states (6 atoms, 847 k-points, 5,200-point k-mesh for the density of states, spin-polarised): 2.7 min on 16 vCPUs (AMD EPYC)."]}}